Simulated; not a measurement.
{"step": "Ta((CH3)3CN)(NH2)* → Ta((CH3)3CN)* + NH2*", "face": "ε-TaN(10-11)", "about": "Part of a network of reactions for the thermal atomic layer deposition of TaN on itself. The slab was cut from the crystal at rev-vdW-DF2's lattice (a = 5.210, c = 2.913 Å), and is 9.2 Å thick, with its lowest 58% of atoms held and N outermost. In rev-vdW-DF2 it had the lowest surface energy of 12 endings with the film's own formula, of 4 low-index faces that aren't polar, each in its smallest cell. In rev-vdW-DF2's tests of this slab with Cl, CO and an adatom, a finer k-mesh than the energies' moved an energy of adsorption by up to 0.02 eV (0.7%), a wider cell (where the site was the same) by 0.006 eV (0.3%), and more held layers by 0.03 eV (1.1%), where the percentages are of those energies' mean size. Vibrations are taken on a rigid slab, so by the reduced mass the stretch of a bond to one of its N, other than H's, can be a quarter or more too low. The film is taken to be this form of the crystal, though it may grow in another, or be amorphous.", "method": "Plane-wave PAW DFT in our DFT code. rev-vdW-DF2 made the structures and vibrations, from starts that learned potentials proposed, and r²SCAN+rVV10, optB88-vdW and RPBE are single points on those structures. optB88-vdW is close kin to rev-vdW-DF2, so their agreement shows little, and RPBE has no dispersion, so it binds large fragments too weakly. A star marks what is adsorbed. Each fragment is alone in its cell on a clean face, where a film that grows is crowded and rough. Energies are electronic, with no zero-point energy unless they say so. The slab is Ta48N48, with its lowest 56 atoms held, in a cell of 1.12 nm² by 27.5 Å, with a dipole correction. Its k-mesh is 2×2 shifted for structures and 3×3 shifted for energies, which are extrapolated from a Gaussian smearing of 0.2 eV. Each energy had a search for lower electronic states. rev-vdW-DF2's also tested for a magnet, and the other methods have spin only where it found one. Wavenumbers are with the slab held still, so by the reduced mass the stretch of a bond to one of its atoms is too low, by up to about half where that atom is much the lighter. Reactants and products are each at their lowest found, and apart, from runs that aren't among those timed here. Atoms count as bonded within 1.22 times the sum of their covalent radii plus 0.1 Å, and hollows of different stacking aren't told apart.", "search": "The learned potential PET-MAD began 18 scans and 40 guesses with the bonds half made, and refined the lowest, which it also tried at 24 other places. Another learned potential climbed from 32 copies of the lowest tops. DFT tried 3 of the lowest paths, and a lower one may exist. Moves between sites and conformers are taken to be faster than the step. One calculator jumped between all these structures, which is the likely cause of any warning on its trajectory's energy.", "known_errors": ["Against 15 barriers of small molecules on Ru, Rh, Ir and NiAl, derived from measurements (three are those of functionals that match molecular beams, one of them RPBE), the mean absolute error was 0.41 eV (46% of the mean size) in rev-vdW-DF2, 0.50 (55%) in r²SCAN+rVV10, 0.35 (39%) in optB88-vdW and 0.16 (18%) in RPBE. On average rev-vdW-DF2 put the 7 from the gas 0.56 eV (77%) too low, the 5 splittings on the surface 0.29 eV (31%) too low and the 3 recombinations 0.28 eV (22%) too high. In rev-vdW-DF2, 29 differences between them of over 0.2 eV (0.87 on average) were 58% off, and 86% had the right sign. So rev-vdW-DF2 missed our pass mark (0.2 eV and 25%, with differences under 50% off and 85% right in sign). RPBE met it. Trends between faces are barely tested. No measured case had a halogen, a precursor or a large ligand, or was on Mo or a silicide.", "In all 26 whole reactions that were checked against tabulated enthalpies (of metal halides, carbonyls and RuO₄), all four methods put the way from the gaseous precursor to the film too far uphill, by a mean 1.6 to 1.9 eV a molecule (47% to 57% of the mean size). Their spread doesn't show this error, and how it's shared among the steps is unknown.", "A random 162 steps were searched again on PET-MAD alone, about three times as hard and from another seed. In rev-vdW-DF2 its top was over 0.1 eV lower (about 14% of a typical barrier) in 24, and that much higher in 11. Only 10 of the lower ones were converged saddles that lead to the products, and those were at most 0.5 eV lower.", "As a test of the program alone, VASP made r²SCAN+rVV10 single points on the same structures for 1099 steps of smaller fragments without spin. Its barriers differed from our DFT code's by a mean 0.004 eV (0.6% of their mean size), and by at most 0.03."], "outcome": "The top is a saddle that was converged on DFT's forces, with a negative curvature along its mode. DFT relaxations from its two sides gave the structures before and after it. Those could stop at 0.05 eV/Å, so either may be a shelf and no true minimum.", "top_above_the_reactants_eV": {"rev-vdW-DF2": 0.98, "r²SCAN+rVV10": 1.08, "optB88-vdW": 0.95, "RPBE": 0.98, "range": "0.13 eV, 13% of their mean size (0.13 eV without RPBE)"}, "reaction_energy_eV": {"rev-vdW-DF2": 0.18, "r²SCAN+rVV10": 0.19, "optB88-vdW": 0.18, "RPBE": 0.42, "range": "0.24 eV, 99% of their mean size (0.01 eV without RPBE)", "signs": "agree"}, "rates": {"about": "By transition-state theory, at kT/h over the highest in free energy of the top and the two sides, with no tunnelling, diffusion or count of equivalent paths. Where two fragments meet, a constant is per site, and is to be multiplied by both coverages. The adsorbate's atoms vibrate harmonically on a rigid slab, with imaginary modes and those under 50 cm⁻¹ raised to that, which understates the entropy of what is loosely bound.", "°C": [200, 300, 400], "forward": {"rev-vdW-DF2_zero_point_change_to_the_top_eV": -0.03, "rev-vdW-DF2_prefactor_over_the_top_at_300_°C_per_s": "1.0e+13", "log10_rate_constant_per_s": {"rev-vdW-DF2": [2.8, 4.6, 5.9], "r²SCAN+rVV10": [1.8, 3.8, 5.2], "optB88-vdW": [3.1, 4.9, 6.1], "RPBE": [2.8, 4.6, 5.9], "range": [1.3, 1.1, 0.9], "range_without_RPBE": [1.3, 1.1, 0.9]}}, "backward": {"rev-vdW-DF2_zero_point_change_to_the_top_eV": -0.03, "rev-vdW-DF2_prefactor_over_the_top_at_300_°C_per_s": "3.7e+13", "log10_rate_constant_per_s": {"rev-vdW-DF2": [5.3, 6.8, 7.8], "r²SCAN+rVV10": [4.4, 6.1, 7.2], "optB88-vdW": [5.6, 7.1, 8.1], "RPBE": [7.9, 8.9, 9.7], "range": [3.5, 2.8, 2.5], "range_without_RPBE": [1.2, 1.0, 0.9]}}}, "in_rev-vdW-DF2": {"apart": {"Ta((CH3)3CN)(NH2)*": "Ta to 1 N and 4 Ta; N to 1 Ta (×2)", "Ta((CH3)3CN)*": "Ta to 1 N and 4 Ta; N to 2 Ta", "NH2*": "N to 2 Ta"}, "along_the_path": {"before": {"eV_against_the_top_on_the_structures_mesh": -1.0, "parting_Ta1–N16_Å": 2.17, "bonded": "Ta to 1 N and 4 Ta; N to 1 Ta (×2)"}, "top": {"eV_against_the_top_on_the_structures_mesh": 0.0, "parting_Ta1–N16_Å": 3.33, "bonded": "Ta to 1 N and 4 Ta; N to 1 Ta (×2)"}, "after": {"eV_against_the_top_on_the_structures_mesh": -0.5, "parting_Ta1–N16_Å": 4.05, "bonded": "Ta to 1 N and 4 Ta; N to 2 Ta (×2)"}}, "at_the_top": {"bonds_to_the_slab_Å": {"Ta1–N(s)": [2.13], "Ta1–Ta(s)": [2.71, 2.99, 3.0, 3.15], "N15–Ta(s)": [2.02], "N16–Ta(s)": [2.06]}, "own_bonds_Å": {"C2–C6": 1.53, "C6–C7": 1.53, "C6–C11": 1.54, "Ta1–N15": 2.0, "C6–N15": 1.48}, "bader_charge_e": -0.59, "bader_charges_e": {"Ta1": 0.91, "C2": 0.01, "C6": 0.36, "C7": 0.03, "C11": -0.04, "N15": -1.31, "N16": -1.25}, "work_function_eV": {"clean": 4.28, "with_it": 3.22}, "d_band_centre_of_the_bonded_atoms_when_clean_eV": 0.9, "largest_move_of_a_slab_atom_Å": 0.29, "wavenumbers_cm-1": "146i 45 52 71 90 105 142 161 198 206 236 248 279 298 341 387 472 480 534 544 596 614 648 759 889 893 925 950 1001 1009 1166 1194 1196 1324 1341 1365 1412 1414 1428 1436 1442 1454 1484 2837 2911 2926 2930 2982 2992 3004 3009 3022 3363 3466", "structure_Å": "Ta1 0.00 0.00 1.17; C2 -2.34 3.07 2.58; H3 -2.18 4.01 2.04; H4 -3.08 2.48 2.02; H5 -2.74 3.31 3.58; C6 -1.02 2.30 2.72; C7 0.03 3.18 3.41; H8 0.98 2.62 3.54; H9 0.25 4.06 2.79; H10 -0.32 3.51 4.39; C11 -1.26 1.02 3.54; H12 -1.99 0.36 3.03; H13 -0.31 0.47 3.71; H14 -1.66 1.24 4.54; N15 -0.50 1.92 1.39; N16 -1.13 -3.13 1.23; H17 -2.10 -2.90 1.48; H18 -0.71 -3.71 1.96; Ta(s) 1.11 0.21 -1.29; Ta(s) -2.29 0.15 -0.77; Ta(s) -0.11 2.71 -0.43; Ta(s) -0.23 -2.47 -0.49; N(s) 1.39 -1.32 0.23"}}, "run_times": ["a search for a fragment's poses with the learned potential PET-MAD (114 atoms): 876 s on 16 vCPUs (AMD EPYC).", "a search for a step's saddles with the learned potential PET-MAD (114 atoms): 619 s on 16 vCPUs (Intel Xeon).", "rev-vdW-DF2 search for a saddle and its ends in our DFT code, with the learned potential PET-MAD choosing the steps, 2 runs (114 atoms): 1,008 to 1,242 s each on 16 vCPUs (AMD EPYC, Intel Xeon).", "rev-vdW-DF2 relaxation of a slab in our DFT code (96 atoms): 72 s on 16 vCPUs (AMD EPYC).", "rev-vdW-DF2 single point on a slab in our DFT code, with a search for lower electronic states, 3 runs (96 to 114 atoms): 88 to 674 s each on 16 vCPUs (AMD EPYC, Intel Xeon).", "r²SCAN+rVV10 single point on a slab in our DFT code, with a search for lower electronic states, 2 runs (96 to 114 atoms): 280 to 1,032 s each on 16 vCPUs (AMD EPYC, Intel Xeon).", "optB88-vdW single point on a slab in our DFT code, with a search for lower electronic states, 2 runs (96 to 114 atoms): 127 to 250 s each on 16 vCPUs (Intel Xeon).", "RPBE single point on a slab in our DFT code, with a search for lower electronic states, 2 runs (96 to 114 atoms): 103 to 212 s each on 16 vCPUs (AMD EPYC, Intel Xeon).", "searches for saddles and their ends with a learned potential, and not DFT (114 atoms): 26 s on one shared H100.", "rev-vdW-DF2 force constants of an adsorbate by finite differences in our DFT code, 3 runs (114 atoms): 1,016 to 2,268 s each on 16 vCPUs (AMD EPYC, Intel Xeon)."]}